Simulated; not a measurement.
{"formula": "RbKVSeS2", "space_group": "C2/m", "property": "refractive index and optical absorption", "method": {"name": "r²SCAN+rVV10 by independent particles, moved to HSE06's gap, without excitons, local fields, phonons or spin–orbit coupling", "program": "dft", "known_error": "In our tests on 54 crystals with direct gaps over 1.2 eV, it missed the refractive index measured below the gap by 3% on average, while Abbe numbers were about a quarter too high, and absorption near the edge was often only half the measured."}, "notes": ["The onsets share the error of HSE06's gap. We have no test on such crystals, and in our tests on other compounds of early transition metals HSE06 was usually wider than the measured gap, mostly an edge of absorption, by 0.4 to 1.0 eV.", "Coordinates of k are in the reciprocal axes of the conventional cell."], "caution": "Some of these results are doubtful; see the notes after them.", "values": {"refractive_index_at_long_wavelengths": 2.14, "electronic_permittivity": 4.59, "refractive_index_at_589_nm": 2.37, "refractive_index_at_589_nm_by_polarisation": {"along b": 2.09, "at 18° from a": 2.38, "at 56° from c": 2.62}, "birefringence_at_long_wavelengths": 0.316, "birefringence_at_589_nm": 0.529, "abbe_number": null, "onset_of_direct_absorption_at_1_per_μm_eV": 2.15, "onset_above_band_gap_eV": 0.16, "onset_of_direct_absorption_at_10_per_μm_eV": 3.33, "direct_absorption_at_589_nm_per_μm": 0, "efficiency_of_an_ideal_solar_cell_0.5_μm_thick_by_direct_absorption_percent": 14.5}, "structure": {"cell": {"a": 13.327, "b": 6.904, "c": 9.602, "beta": 127.22}, "sites": [["Rb", "4i", 0.2008, 0, 0.8114], ["K", "4i", 0.4119, 0, 0.6485], ["V", "4i", 0.1084, 0, 0.169], ["Se", "4i", 0.3061, 0, 0.2404], ["S", "4g", 0, 0.254, 0], ["S", "4i", 0.1112, 0, 0.3939]], "relaxed_in": "r²SCAN+rVV10", "starting_structure": "a calculated one from the Open Quantum Materials Database"}, "ground_state": {"method": "r²SCAN+rVV10", "program": "dft", "energy_above_hull_meV_per_atom": 3, "magnetic_order": "none"}, "notes_on_the_results": {"notes": ["Every transition is moved up by 1.17 eV, which makes the least direct gap 2.15 eV, as in HSE06. The band gap in HSE06 is 1.99 eV, and without phonons nothing is absorbed between the two.", "The transition across r²SCAN+rVV10's least direct gap, at a point near k = (0.21, 0.46, −0.26), is weak: its Kane energy 2|p|²/m is 0.02 eV, as a mean over polarisations. The first transition at that point whose mean Kane energy is 1 eV or more lies 1.87 eV higher.", "Some polarisation reaches 1 per μm at 2.15 eV, and each has done so by 2.48 eV. But they don't all reach it at once until 2.66 eV.", "Up to 9 eV, the mean ε₂, smoothed by 0.1 eV, has 5 peaks, of which the lowest in energy and the most prominent are 7.2 at 4.0 eV, 4.5 at 6.0 eV, 3.8 at 6.8 eV and 3.6 at 7.4 eV.", "The mean index rises by 0.1737 from 656 to 486 nm, for an Abbe number of 7.9, which doesn't count, since the crystal absorbs at or near those wavelengths.", "Sunlight (AM1.5G) offers 14.8 mA/cm² above the band gap of 1.99 eV, of which a film 500 nm thick on a mirror, with no reflection at its front, absorbs 9.4 by direct transitions. With only the radiative loss of a perfect absorber with that gap, a film's efficiency would be 14.5%. That is as uncertain as the absorption near the edge.", "The shift exceeds the gap that it corrects, so the strength of the absorption near the edge is uncertain.", "The remaining notes are on the crystal's structure and ground state.", "The crystal's relaxation began in space group P-1 with 12 atoms in the primitive cell, and ended within 0.03 Å of the higher symmetry of space group C2/m.", "At its size, the gap in r²SCAN+rVV10 is typically 20 to 40% too narrow, by our tests, and can be under half the real one."]}, "run_times": {"this_property": ["HSE06 single point with band energies (12 atoms, 48 k-points, bands at 7 k-points): 31 s on 32 vCPUs (Intel Xeon).", "r²SCAN+rVV10 single point with independent-particle optics (12 atoms, 100 k-points, 132 bands, k·p interpolation between the k-points): 27 s on 16 vCPUs (AMD EPYC).", "r²SCAN+rVV10 single point with independent-particle optics (12 atoms, 100 k-points, 1 k-point for the optics, 30 empty bands): 28 s on 16 vCPUs (Intel Xeon).", "Together these used 31 vCPU-minutes."]}}